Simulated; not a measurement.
{"film": "amorphous In–Zn oxide (In:Zn = 1:2)", "defect": "an oxygen vacancy", "method": "Plane-wave PAW DFT in VASP 6.6.1, with the potentials In_d, Ga_d_GW, Zn, O and H, at 450 eV, in a periodic amorphous cell of about 72 metal atoms, made self-consistent at the one k-point (¼, ¼, ¼). Each run begins with a rough one in PBEsol, which in a charged cell gives a BRMIX warning, as it starts from neutral atoms. Every run is a single point at a structure that r²SCAN relaxed in our DFT code, in a cell that a learned potential had quenched. A defect's structure is a minimum from a search about one site. It needn't be the lowest there, nor its charge the stable one. The cell has one defect for about 100 O, and a uniform background cancels any charge. Its O are matched to the perfect film's by the least movement, which also names any vacant site, and a distance from the defect is from the nearest of that site and its H. r²SCAN and LAK are meta-GGAs, and HSE06 is a screened hybrid. A quadrupole coupling, as NMR sees it, is C_Q = eQV_zz/h, where V_zz is the largest principal value in size of the electric field gradient at the nucleus, with the atoms at rest and no spin. η is that tensor's asymmetry, from 0 to 1, and near 1 the sign of C_Q means little. Q is 2.85783 for ²H, −25.58 for ¹⁷O, 772 for ¹¹⁵In, 107 for ⁷¹Ga and 122 for ⁶⁷Zn, in mb (Pyykkö, Mol. Phys. 116, 1328, 2018), the last good to 8%. The cores are frozen, so their polarisation is left out. The atoms described are any H, any hydroxyl's O, the nearest metal to any H on metal and, where electrons are trapped, the nearby metal or pair of metals whose spheres gain most s electrons in r²SCAN. Beside an H, those must also match the metals that hold the electrons in our DFT code. If that leaves no O or no metal, the most changed one is added, which is that within 4 Å whose 1s level the defect moves most, up or down. In, Ga and Zn count as bonded to O within 2.65, 2.35 and 2.5 Å, and to H within 2.45, 2.2 and 2.25, and H to O within 1.3.", "film's_making": "The film is modelled by 7 cubic, periodic and stoichiometric cells of 156 atoms, with no surface and no hydrogen of their own. A learned potential cooled each from a melt, at 10 K/ps from 1,900 to 700 K, at no pressure. 1 more of this film's cells was dropped for beginning to crystallise. r²SCAN relaxed the cells to zero pressure, though a cube keeps a shear stress of about 1 GPa, and aged them: it put a vacancy (neutral, and +2) or a proton at each O, or a hydride beside each metal atom, relaxed, undid that and relaxed again, and kept any form that was over 0.04 eV lower with no O–O or metal–metal bond. A wider search can still find lower ones. A sputtered or ALD film isn't made so, and its structure may differ.", "known_errors": "Against PySCF's r²SCAN with all electrons in 11 small molecules, the gradients at In, Ga and Zn were on average 10 to 12% too small with the usual potentials, and 2 to 4% with semicore ones, which free the next s and p shells. With either they were about 4% too small at O, and 3% too large at H. In four cells of amorphous InGaZnO₄, semicore potentials raised In's by 10%, Ga's by 9% and Zn's by 4%. No value here is corrected for that. In five defects' cells with the usual potentials, a cutoff of 600 eV or four k-points moved an element's in r²SCAN by under 1% on average. No larger cell was tried, and no second code has repeated a film.", "lab_check": "Against seven measured couplings of Zn, Ga and O in crystalline oxides and hydroxides, r²SCAN's median miss was 20%, which misses our bar of 15%, LAK's 20% and HSE06's 18%. r²SCAN's were 20 to 26% too small at three Ga, 43% at the one Zn, and up to 17% too large at three O. With semicore potentials, which we tried afterwards, its median miss was 18%. We found none at In or H, or in a film.", "series": "Quadrupole couplings: oxygen vacancies in amorphous In–Zn oxide (In:Zn = 1:2)", "cell": {"name": "cell 4, site 102", "atoms_with_no_defect": "In24 Zn48 O84", "side_Å": 12.48, "film's_density_g/cm³": 6.17}, "charge": "0", "metals_about_the_vacant_site_in_the_perfect_film": "Zn5", "atoms_within_4_Å_of_the_defect_or_described_below,_by_their_numbers_in_this_cell,_xyz_in_Å": "the vacant site: 0.00 0.00 0.00; Zn 53: -1.57 -0.48 -0.51; Zn 40: 0.44 -1.77 0.14; Zn 58: -0.59 -0.16 1.94; Zn 26: 2.05 0.44 0.32; O 132: 1.43 0.75 -1.63; Zn 31: 0.04 2.00 -1.43; O 152: 1.39 -0.30 2.05; O 87: -2.56 1.08 0.04; O 134: -1.35 -0.65 -2.53; O 128: 0.19 3.14 0.16; O 79: -1.09 1.56 2.65; In 5: 0.68 -0.90 -3.08; O 136: 2.25 -2.41 0.23; O 124: -1.37 -1.89 2.34; O 109: -2.64 -2.21 -0.46; In 16: -1.76 2.88 1.11; O 147: -0.16 -3.64 0.13; O 106: -1.46 2.42 -2.48; O 148: 2.91 1.83 1.53; O 100: 3.89 0.07 -0.42", "about_this_form": ["In r²SCAN this form's highest filled level lies over the conduction edge or within 0.3 eV of it, so in a larger cell the band may take its electrons."], "nuclei": [{"nucleus": "¹⁷O of atom 132", "is": "the most changed O within 4 Å", "neighbours_(and_how_many_O_each_metal_has)": "Zn at 1.89 Å (3 O), Zn at 2.07 Å (4 O), In at 2.29 Å (6 O), In at 2.32 Å (5 O)", "from_the_defect_Å": 2.3, "in_the_perfect_film": "Zn at 1.90 Å (4 O), Zn at 2.07 Å (4 O), In at 2.24 Å (5 O), In at 2.26 Å (6 O)", "moved_from_there_Å": 0.79, "in_the_perfect_film_in_r²SCAN": {"C_Q_MHz": 2.84, "η": 0.34}, "C_Q_MHz": {"r²SCAN": 2.33, "LAK": 2.19, "HSE06": 2.47}, "η": {"r²SCAN": 0.23, "LAK": 0.23, "HSE06": 0.24}}, {"nucleus": "⁶⁷Zn of atom 40", "is": "a metal with a share of the trapped electrons", "neighbours": "O at 1.93 and 1.97 Å; nearest metal Zn at 2.47 Å", "from_the_defect_Å": 1.83, "in_the_perfect_film": "O at 1.91, 1.91 and 1.93 Å; nearest metal Zn at 2.77 Å", "moved_from_there_Å": 0.11, "s_electrons_gained_in_r²SCAN": 0.09, "in_the_perfect_film_in_r²SCAN": {"C_Q_MHz": 46.3, "η": 0.34}, "C_Q_MHz": {"r²SCAN": 41.0, "LAK": 42.3, "HSE06": 42.5}, "η": {"r²SCAN": 0.49, "LAK": 0.53, "HSE06": 0.54}}, {"nucleus": "⁶⁷Zn of atom 53", "is": "a metal with a share of the trapped electrons", "neighbours": "O at 1.94, 2.03 and 2.03 Å; nearest metal Zn at 2.47 Å", "from_the_defect_Å": 1.72, "in_the_perfect_film": "O at 1.92, 1.97, 2.00 and 2.07 Å; nearest metal Zn at 2.89 Å", "moved_from_there_Å": 0.45, "s_electrons_gained_in_r²SCAN": 0.07, "in_the_perfect_film_in_r²SCAN": {"C_Q_MHz": 22.0, "η": 0.94}, "C_Q_MHz": {"r²SCAN": -12.5, "LAK": -12.3, "HSE06": -12.7}, "η": {"r²SCAN": 0.56, "LAK": 0.75, "HSE06": 0.78}}], "other_atoms_within_4_Å": {"columns": "the atom (and its neighbours), its distance from the defect in Å, C_Q in MHz in the perfect film in r²SCAN, the same here in r²SCAN, LAK and HSE06, and η here in r²SCAN", "rows": ["Zn 58 (3 O, was 4 O) 2.04 25.8 28.2 27.9 27.8 0.58", "Zn 26 (4 O) 2.12 25.5 21.3 21.9 21.8 0.74", "Zn 31 (3 O, was 4 O) 2.46 27.1 53.3 54.3 53.9 0.33", "O 152 (InZn3) 2.50 -2.21 1.79 1.67 1.81 0.10", "O 87 (In2Zn2) 2.78 -1.97 -1.55 -1.44 -1.55 0.77", "O 134 (In3Zn) 2.94 2.05 2.53 2.39 2.54 0.29", "O 128 (InZn3) 3.15 2.65 2.67 2.52 2.81 0.82", "O 79 (In2Zn2) 3.26 -2.21 -2.20 -2.12 -2.24 0.81", "In 5 (5 O) 3.28 -132 -179 -177 -186 0.79", "O 136 (InZn4, was InZn3) 3.31 -1.19 1.64 1.57 1.59 0.86", "O 124 (Zn4) 3.31 2.37 2.49 2.39 2.52 0.47", "O 109 (In2Zn2) 3.47 -3.27 -3.54 -3.30 -3.83 0.33", "In 16 (6 O, was 5 O) 3.55 -122 111 110 115 0.89", "O 147 (InZn3) 3.65 1.24 -1.11 -1.09 -1.18 0.12", "O 106 (InZn2) 3.76 4.57 4.15 3.89 4.35 0.72", "O 148 (In2Zn2) 3.76 -1.67 2.15 2.08 2.27 0.77", "O 100 (In2Zn2) 3.92 0.99 -0.72 -0.66 0.78 0.91"]}, "run_times": ["r²SCAN ground state, with core levels and field gradients, in VASP, 2 runs (155 to 156 atoms): 675 to 712 s each on 16 vCPUs (AMD EPYC).", "LAK ground state, with core levels and field gradients, in VASP (155 atoms): 800 s on 16 vCPUs (AMD EPYC).", "HSE06 ground state, with core levels and field gradients, in VASP (155 atoms): 1,992 s on 16 vCPUs (AMD EPYC)."]}